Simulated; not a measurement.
{"formula": "Ni3Mn2Nb(PO4)6", "space_group": "P1", "property": "Bader charges", "method": {"name": "r²SCAN+U (U = 2.4 eV on Ni and 1.7 eV on Mn), with Bader's analysis of the density", "program": "our DFT code", "known_error": "In our tests on over 100 crystals, our DFT code's and VASP's mean charges of an element differed by 0.01 e in the median, and by about 0.3 e at most, in perchlorates, where our DFT code's match a calculation with all the electrons."}, "notes": ["Sites are numbered by element in the order of the structure's list, and are given only where an element's atoms differ by 0.05 e or more.", "A Bader charge is not an oxidation state: in a salt it's usually smaller, and in an alloy it also counts how the atoms share the space.", "Our own script averages the atoms' charges, and gives any maximum of the density on a bond between two like atoms of a non-metal or metalloid to those atoms.", "The remaining notes are on the crystal's structure and ground state.", "In our tests on oxides, the gap in r²SCAN with a U missed measured ones by 0.5 eV on average, and was about as often too wide as too narrow.", "r²SCAN+U can choose the wrong magnetic order, or give one to a crystal that really has none.", "With a U, an order of the d orbitals can distort a crystal far more than it really does."], "caution": "The crystal's structure or ground state is in some doubt; see the notes after the results.", "values": {"mean_charges_e": {"Ni": 1.51, "Mn": 1.9, "Nb": 2.96, "P": 3.89, "O": -1.44}, "charges_of_unlike_sites_e": {"Ni1": 1.5, "Ni2": 1.48, "Ni3": 1.55, "O1": -1.47, "O2": -1.42, "O3": -1.47, "O4": -1.49, "O5": -1.4, "O6": -1.39, "O7": -1.49, "O8": -1.48, "O9": -1.49, "O10": -1.36, "O11": -1.46, "O12": -1.38, "O13": -1.47, "O14": -1.41, "O15": -1.42, "O16": -1.37, "O17": -1.48, "O18": -1.49, "O19": -1.43, "O20": -1.37, "O21": -1.48, "O22": -1.44, "O23": -1.43, "O24": -1.48}, "mean_basin_volumes_Å3": {"Ni": 8.5, "Mn": 9.5, "Nb": 9.0, "P": 2.9, "O": 14.9}}, "structure": {"cell": {"a": 8.283, "b": 8.288, "c": 8.584, "alpha": 118.1, "beta": 92.6, "gamma": 117.57}, "sites": [["Ni", "1a", 0, 0, 0], ["Ni", "1a", 0.216, 0.5783, 0.799], ["Ni", "1a", 0.4952, 0.0025, 0.4986], ["Mn", "1a", 0.3587, 0.2946, 0.6588], ["Mn", "1a", 0.8505, 0.2733, 0.1352], ["Nb", "1a", 0.7144, 0.5877, 0.3034], ["P", "1a", 0.1184, 0.8194, 0.623], ["P", "1a", 0.2914, 0.5034, 0.1098], ["P", "1a", 0.4111, 0.0736, 0.1851], ["P", "1a", 0.5992, 0.7809, 0.6933], ["P", "1a", 0.8137, 0.4978, 0.8988], ["P", "1a", 0.9017, 0.1007, 0.4042], ["O", "1a", 0.0467, 0.9363, 0.7635], ["O", "1a", 0.091, 0.3172, 0.0804], ["O", "1a", 0.1009, 0.2423, 0.5558], ["O", "1a", 0.181, 0.6954, 0.6596], ["O", "1a", 0.2587, 0.1121, 0.1432], ["O", "1a", 0.2734, 0.9976, 0.596], ["O", "1a", 0.3029, 0.4587, 0.9181], ["O", "1a", 0.3215, 0.7155, 0.257], ["O", "1a", 0.3936, 0.8706, 0.0377], ["O", "1a", 0.4214, 0.121, 0.3842], ["O", "1a", 0.4459, 0.5831, 0.6948], ["O", "1a", 0.4592, 0.4885, 0.1828], ["O", "1a", 0.5244, 0.8832, 0.6337], ["O", "1a", 0.6095, 0.3299, 0.7415], ["O", "1a", 0.6218, 0.2674, 0.2185], ["O", "1a", 0.6815, 0.6758, 0.5407], ["O", "1a", 0.7488, 0.1298, 0.4714], ["O", "1a", 0.753, 0.9575, 0.8873], ["O", "1a", 0.7882, 0.4471, 0.0604], ["O", "1a", 0.8362, 0.8574, 0.3246], ["O", "1a", 0.8561, 0.7226, 0.9802], ["O", "1a", 0.9221, 0.1403, 0.2449], ["O", "1a", 0.9599, 0.6437, 0.4197], ["O", "1a", 0.9634, 0.457, 0.8363]], "relaxed_in": "r²SCAN+U (U = 2.4 eV on Ni and 1.7 eV on Mn)", "starting_structure": "a calculated one from the Materials Project"}, "ground_state": {"method": "r²SCAN+U", "program": "our DFT code", "energy_above_hull_meV_per_atom": 117, "magnetic_order": "ferromagnetic"}, "notes_on_the_results": {"notes": ["The remaining notes are on the crystal's structure and ground state.", "The crystal's relaxation began in space group R3 with 36 atoms in the primitive cell, and didn't keep that symmetry."]}, "run_times": {"this_property": ["Our DFT code, r²SCAN+U single point with Bader charges (72 atoms, 108 k-points, spin-polarised): 23 min on 32 vCPUs (AMD EPYC)."]}}